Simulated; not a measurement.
{"formula": "Ca2MgAl2Si3O12", "space_group": "P1", "property": "relaxed structure and formation energy", "method": {"name": "r²SCAN", "program": "dft", "known_error": "On oxides and halides in our tests, it missed measured formation enthalpies by 0.07 eV per atom and volumes by 1% on average. Its competing phases and elements may have used any of our builds. Put on one zero, their energies agreed within 0.13 meV per atom in nine of ten, but about one magnetic run in fifty ended in another state."}, "notes": ["A learned potential took the relaxation's first steps, and DFT finished it. No distortion of lower symmetry was looked for, except any that an order of spins or orbitals brings, so the crystal may be unstable against one.", "The hull is built from a list of measured and predicted phases of these elements, in the same method. Most of those were relaxed by a learned potential and then loosely by DFT, which in a few left the potential's cell as it was.", "A label such as Ca1 counts that element's sites, in the structure's order.", "The relaxed crystal is itself among the listed phases, one from the Materials Project.", "The gap in r²SCAN is typically 20 to 30% too narrow, by our tests."], "values": {"formation_energy_eV_per_atom": -3.237, "energy_above_hull_meV_per_atom": 15, "cohesive_energy_eV_per_atom": 6.3, "band_gap_eV": 5.86, "gap_is_direct": false, "least_direct_gap_eV": 5.88, "density_g_per_cm3": 3.37, "volume_Å3_per_atom": 10.71, "magnetic_order": "none", "dimensions_of_bonding": 3, "is_polar": true, "nearest_neighbours_Å": {"Si–O": 1.58, "Al–O": 1.73, "Mg–O": 2.02, "Ca–O": 2.3}, "neighbours": {"Ca1 and Ca2": "8 O at 2.30 to 2.73 Å", "Mg": "6 O at 2.02 to 2.14 Å [MgO₆ octahedron, angles 78 to 100°]", "Al1": "6 O at 1.86 to 2.05 Å [AlO₆ octahedron, uneven bonds, angles 83 to 95°]", "Al2": "4 O at 1.73 to 1.79 Å [AlO₄ tetrahedron, angles 102 to 123°]", "Si1, Si2 and Si3": "4 O at 1.58 to 1.68 Å [SiO₄ tetrahedron, angles 103 to 120°]", "O1 and O12": "1 Si at 1.58 to 1.60 Å, 1 Mg at 2.02 to 2.03 Å and 1 Ca at 2.38 to 2.41 Å", "O2, O5 and O11": "1 Si at 1.61 to 1.64 Å, 1 Al at 1.92 to 2.05 Å, 1 Mg at 2.10 to 2.14 Å and 1 Ca at 2.34 to 2.43 Å", "O3 and O9": "2 Si at 1.65 to 1.68 Å (137 to 139° apart) and 2 Ca at 2.48 to 2.73 Å", "O4 and O10": "1 Si at 1.64 to 1.65 Å, 1 Al at 1.76 to 1.79 Å (Si–O–Al 130 to 136°) and 2 Ca at 2.49 to 2.57 Å", "O6": "2 Al at 1.73 and 1.86 Å (143° apart) and 1 Ca at 2.30 Å", "O7": "1 Si at 1.60 Å, 1 Al at 1.95 Å (Si–O–Al 147°) and 1 Ca at 2.40 Å", "O8": "2 Al at 1.74 and 1.90 Å, 1 Mg at 2.03 Å and 1 Ca at 2.37 Å"}, "shortest_distances_of_other_pairs_Å": {"Mg–Al": 3.05, "Ca–Al": 3.06, "Ca–Si": 3.07, "Si–Si": 3.1, "Al–Si": 3.11, "Mg–Si": 3.21, "Ca–Mg": 3.22, "Al–Al": 3.26}, "lowest_mixture_of_other_formulas": [{"formula": "CaMgSi2O6", "space_group": "C2/c", "share_of_atoms": 0.5, "formation_energy_eV_per_atom": -3.194, "structure_is_from": "the Materials Project"}, {"formula": "Ca3Al2Si3O12", "space_group": "Ia-3d", "share_of_atoms": 0.333, "formation_energy_eV_per_atom": -3.313, "structure_is_from": "the Materials Project"}, {"formula": "Al2O3", "space_group": "R-3c", "share_of_atoms": 0.167, "formation_energy_eV_per_atom": -3.308, "structure_is_from": "the Materials Project"}], "energy_above_that_mixture_meV_per_atom": 15}, "structure": {"cell": {"a": 5.287, "b": 6.507, "c": 6.523, "alpha": 84.25, "beta": 78.28, "gamma": 77.63}, "sites": [["Ca", "1a", 0, 0, 0], ["Ca", "1a", 0.4962, 0.3882, 0.6091], ["Mg", "1a", 0.9878, 0.6062, 0.4006], ["Al", "1a", 0.4906, 0.7883, 0.2228], ["Al", "1a", 0.5245, 0.8859, 0.6958], ["Si", "1a", 0.0259, 0.0805, 0.5061], ["Si", "1a", 0.4719, 0.3141, 0.1176], ["Si", "1a", 0.966, 0.505, 0.9318], ["O", "1a", 0.0525, 0.5889, 0.6972], ["O", "1a", 0.1278, 0.8957, 0.338], ["O", "1a", 0.2364, 0.3334, 0.98], ["O", "1a", 0.2495, 0.0851, 0.6456], ["O", "1a", 0.3882, 0.4986, 0.2795], ["O", "1a", 0.4202, 0.8016, 0.954], ["O", "1a", 0.5587, 0.0734, 0.1989], ["O", "1a", 0.5956, 0.7224, 0.4879], ["O", "1a", 0.7389, 0.3598, 0.9456], ["O", "1a", 0.7718, 0.0322, 0.6831], ["O", "1a", 0.8635, 0.676, 0.1088], ["O", "1a", 0.9261, 0.3086, 0.4015]], "relaxed_in": "r²SCAN", "before_relaxation": {"source": "a calculated one from the Alexandria database", "space_group": "P1", "cell": {"a": 5.348, "b": 6.59, "c": 6.598, "alpha": 84.2, "beta": 78.14, "gamma": 77.47}, "sites": [["Ca", "1a", 0, 0, 0], ["Ca", "1a", 0.4964, 0.389, 0.6072], ["Mg", "1a", 0.9876, 0.6067, 0.4018], ["Al", "1a", 0.4905, 0.791, 0.2231], ["Al", "1a", 0.525, 0.8869, 0.6955], ["Si", "1a", 0.026, 0.0815, 0.5065], ["Si", "1a", 0.4722, 0.316, 0.1177], ["Si", "1a", 0.966, 0.5065, 0.9326], ["O", "1a", 0.0526, 0.5893, 0.6981], ["O", "1a", 0.1283, 0.8972, 0.3378], ["O", "1a", 0.2379, 0.3362, 0.9797], ["O", "1a", 0.2487, 0.0843, 0.6468], ["O", "1a", 0.388, 0.5001, 0.2797], ["O", "1a", 0.4209, 0.8055, 0.9547], ["O", "1a", 0.559, 0.0754, 0.198], ["O", "1a", 0.5953, 0.7234, 0.488], ["O", "1a", 0.7406, 0.3606, 0.9472], ["O", "1a", 0.771, 0.033, 0.6822], ["O", "1a", 0.8634, 0.6775, 0.1094], ["O", "1a", 0.9262, 0.3098, 0.4041]]}}, "notes_on_the_results": {"notes": ["Through its 8 O, Ca1 shares edges with 2 Ca, 1 Mg, 3 Al and 3 Si, and corners with 1 Al and 3 Si. Through its 8 O, Ca2 shares edges with 2 Ca, 2 Mg, 2 Al and 3 Si, and corners with 1 Al and 3 Si. Through its 6 O, Mg shares edges with 3 Ca and 2 Al, and corners with 1 Al and 5 Si. Through its 6 O, Al1 shares edges with 3 Ca and 2 Mg, and corners with 2 Al (Al–O–Al 127 to 143°) and 4 Si. Through its 4 O, Al2 shares edges with 2 Ca, and corners with 2 Ca, 1 Mg, 2 Al (Al–O–Al 127 to 143°) and 2 Si. Through its 4 O, Si1 shares edges with 2 Ca, and corners with 2 Ca, 2 Mg and 3 Al. Through its 4 O, Si2 shares edges with 2 Ca, and corners with 2 Ca, 1 Mg, 2 Al and 2 Si (Si–O–Si 137 to 139°). Through its 4 O, Si3 shares edges with 2 Ca, and corners with 2 Ca, 2 Mg, 1 Al and 2 Si (Si–O–Si 137 to 139°).", "The formation energy is relative to fcc Ca, hcp Mg, fcc Al, diamond Si and O₂ molecules.", "Another structure of this formula, one from the Materials Project in space group P-1, lies 10 meV per atom below the crystal. That structure has a formation energy of −3.247 eV per atom and 10.7 Å³ per atom, and is listed with 40 atoms in its primitive cell. On its own mesh of k-points, that structure's gap is 5.9 eV in r²SCAN.", "No moments survive from a start with parallel spins.", "The band gap is indirect, from a point near k = (0.15, −0.21, 0.13) to Γ. The least direct gap lies at Γ. Here k is in the reciprocal axes of the conventional cell."]}, "run_times": {"relaxation_and_ground_state": ["The learned potential PET-MAD, first guess at the structure, which DFT may not use (20 atoms): 15 s on 4 vCPUs (Intel Xeon).", "r²SCAN single point, 2 runs (20 atoms): 10 s (45 k-points, spin-polarised) and 16 s (175 k-points) on 16 vCPUs (AMD EPYC).", "r²SCAN relaxation (20 atoms, 45 k-points, 5 steps): 11 s on 16 vCPUs (AMD EPYC).", "r²SCAN single point with band energies, 2 runs (20 atoms, 45 k-points): 13 s (bands at 52 k-points) and 16 s (bands at 190 k-points) on 16 vCPUs (AMD EPYC).", "r²SCAN single point with band energies (20 atoms, 45 k-points, bands at 15 k-points): 23 s on 4 vCPUs (AMD EPYC).", "Together these used 20 vCPU-minutes."]}}